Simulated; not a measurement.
{"formula": "YNi4Ga", "space_group": "Cmmm", "property": "optical response and colour of a metal", "method": {"name": "r²SCAN", "program": "dft", "known_error": "In our tests on 21 metals, its reflectance near 633 nm missed the measured one by 4 percentage points in the median, but by 19 to 28 in copper, TiN and AuAl₂, and in an earlier test by 38 in VN."}, "notes": ["The spectrum is that of independent particles, without local fields or spin–orbit coupling. The free electrons' damping isn't calculated, but taken as 0.1 eV. The transitions between bands are smeared by 0.1 eV, and their lifetimes, which would smooth peaks and dips, are left out.", "A reflectance is a flat surface's at normal incidence, and the colour is that of its mirror reflection in daylight. They and ε are means over polarisations. The film is free-standing and has that mean ε, and the sunlight is AM1.5G. The sphere is far smaller than the wavelength, and a value for a range is a mean over photon energy.", "The lowest plasmon is taken as the first energy at which ε₁ rises through zero with an ε₂ under 2, or under 5 if that zero is sharp. The strongest peak of energy loss can lie far higher. Over 8 eV ε₁ often grazes zero, so the plasmon can be many eV wide, and another zero could have counted. Its energy hasn't been tested against measurement."], "values": {"unscreened_plasma_energy_of_free_electrons_eV": 4.02, "least_unscreened_plasma_energy_over_polarisations_eV": 3.69, "polarisation_of_plasmon_and_onset": "along b", "lowest_plasmon_eV": 14.44, "interband_onset_eV": null, "reflectance_percent": {"450 nm": 56, "550 nm": 63, "633 nm": 63, "650 nm": 63}, "permittivity_at_633_nm": {"ε1": -7.1, "ε2": 20}, "interband_ε2": {"0.5 eV": 95, "0.75 eV": 61, "1 eV": 44, "1.25 eV": 32, "1.5 eV": 25, "2 eV": 19, "3 eV": 9.5, "5 eV": 6.1}, "plasmonic_quality_−ε1/ε2_at_633_nm": 0.36, "colour_CIELAB": {"L*": 83, "a*": -2, "b*": 6, "C*": 6}, "sunlight_absorbed_by_an_opaque_piece_percent": 34, "daylight_through_a_10_nm_film_percent": 25, "width_of_hyperbolic_range_eV": 0.0, "absorption_of_a_small_sphere_in_water_um2_per_um3": {"400 to 700 nm": 20, "700 to 1350 nm": 4.4}, "mean_interband_ε2_from_800_to_2500_nm": 48}, "structure": {"cell": {"a": 4.954, "b": 8.396, "c": 3.975}, "sites": [["Y", "2a", 0, 0, 0], ["Ni", "4f", 0.25, 0.25, 0.5], ["Ni", "4i", 0, 0.3304, 0], ["Ga", "2c", 0.5, 0, 0.5]], "relaxed_in": "r²SCAN", "starting_structure": "a guess, made by putting other elements into another crystal's structure, and relaxing or resizing it with learned potentials"}, "ground_state": {"method": "r²SCAN", "program": "dft", "energy_above_hull_meV_per_atom": 0, "magnetic_order": "none"}, "notes_on_the_results": {"notes": ["The free electrons' plasma energy is 4.02 eV (3.7 along a, 4.6 along b and 3.7 along c). The plasmon is given for light polarised along b, where the crystal conducts best. With the transitions between bands, the lowest plasmon lies at 14.44 eV, where that polarisation's ε₁ rises through zero and ε₂, with the free electrons' part, is 1.1.", "For light polarised along b, the ε₂ of the transitions between bands is already over 1 at 0.3 eV, the lowest energy that is looked at, so no onset is given. A clear window, in which it stays under 1 just above the plasmon, is looked for only where the plasmon lies under 5 eV.", "At 633 nm, depending on the polarisation, it reflects 65% along a, 59% along b and 64% along c, a contrast of 7 points by the unrounded values.", "The absorption of a small sphere of it in water has no strong, clear peak between 0.5 and 5 eV, but rises to 80 μm² per μm³ by 5 eV. The sphere's plasmon needs ε₁ near −3.5 and a small ε₂.", "From 6.33 eV to 8 eV, the highest that is looked at, ε₁ is negative for one polarisation and positive for another, and that is the widest of several such stretches. But to count as hyperbolic it has to be larger in size than ε₂ in both, and no such range is 0.05 eV wide. Within that stretch it comes nearest at 7.23 eV, where ε is −0.29 + 4.2i along a, −1.6 + 3.5i along b and 1.7 + 3.7i along c."]}, "run_times": {"this_property": ["r²SCAN single point with independent-particle optics (6 atoms, 756 k-points, 101 bands, k·p interpolation between the k-points): 95 s on 4 vCPUs (AMD EPYC)."]}}